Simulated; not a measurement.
{"formula": "RuAl6", "space_group": "Cmcm", "property": "core-level binding energy in X-ray photoemission", "of": {"line": "Al 2p3/2"}, "method": {"name": "HSE06 without the valence electrons' spin–orbit coupling, with a core electron lifted to the Fermi level on one atom in a supercell of 56 atoms, and the valence electrons relaxed (ΔSCF)", "program": "dft", "known_error": "In our tests without moments, this calculation in HSE06 missed 25 measured lines of B to Ti by 0.45 eV on average, mostly on the low side."}, "notes": ["The sites of Al are numbered as the structure lists them, and a value without a site is the mean over its atoms.", "The energies are the calculation's own, with no measured line to set their scale. In the supercell, the DFT code's search for a lower state of the electrons was off. Satellites, vibrations and surfaces are left out."], "structure": {"cell": {"a": 7.463, "b": 6.514, "c": 8.934}, "sites": [["Ru", "4c", 0, 0.0353, 0.25], ["Al", "8e", 0.1805, 0, 0], ["Al", "8f", 0, 0.3577, 0.0988], ["Al", "8g", 0.1804, 0.7012, 0.25]], "relaxed_in": "r²SCAN", "starting_structure": "a calculated one from the Materials Project"}, "values": {"binding_energy_from_the_fermi_level_eV": 73.09, "binding_energy_from_the_fermi_level_by_site_eV": {"Al1": 72.96, "Al2": 73.03, "Al3": 73.28}, "counted_from": "the Fermi level"}, "ground_state": {"method": "r²SCAN", "program": "dft", "energy_above_hull_meV_per_atom": 0, "magnetic_order": "none"}, "notes_on_the_results": {"notes": ["The same calculation in plain r²SCAN gives a mean of 74.55 eV. Part of that difference is the core's own, and alike in all of the element's crystals."]}, "run_times": {"this_property": ["HSE06 single point (14 atoms, 128 k-points): 54 s on 16 vCPUs (AMD EPYC).", "HSE06 ΔSCF core-level binding energy from a ground state and a spin-polarised core-hole run, 3 runs (56 atoms, 32 k-points): 23 to 41 min each on 32 vCPUs (Intel Xeon), summing to 88 min.", "r²SCAN single point (14 atoms, 128 k-points): 6 s on 4 vCPUs (AMD EPYC).", "r²SCAN ΔSCF core-level binding energy from a ground state and a spin-polarised core-hole run, 3 runs (56 atoms, 32 k-points): 63 s to 1.8 min each on 16 vCPUs (AMD EPYC), summing to 4.3 min.", "Together these used 48 vCPU-hours."]}}